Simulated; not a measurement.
{"formula": "C8H11NO7", "space_group": "P-1", "property": "large polarons", "method": {"name": "r²SCAN+rVV10, by Fröhlich's model and Feynman's solution of it, from the band masses, the Born charges and the vibrations at Γ, with the response to a field in r²SCAN", "program": "dft", "known_error": "In our tests on six simple semiconductors and halides, the electrons' coupling lay within 20% of the value that follows from measurements in five (listed by Devreese, arXiv:cond-mat/0004497) and was half of it in CuCl (whose measured phonon we took from memory), and holes, edges of d or f bands and compounds of Pb, Bi or Po weren't tested."}, "notes": ["Masses are in electron masses, at the polar phonons' energy from each band edge, and α is the Fröhlich coupling. The model leaves out short-range forces, which can trap a carrier whatever its α.", "Here k is in the reciprocal vectors of the cell that is given.", "The remaining notes are on the crystal's structure and ground state.", "The gap in r²SCAN+rVV10 is typically 20 to 30% too narrow, by our tests."], "caution": "Some of these results are doubtful; see the notes after them.", "structure": {"cell": {"a": 6.582, "b": 8.942, "c": 9.278, "alpha": 100.55, "beta": 109.94, "gamma": 112.3}, "sites": [["C", "2i", 0.0403, 0.2101, 0.3066], ["C", "2i", 0.175, 0.3838, 0.4347], ["C", "2i", 0.1869, 0.5286, 0.395], ["C", "2i", 0.2908, 0.4024, 0.6004], ["C", "2i", 0.3095, 0.6914, 0.5167], ["C", "2i", 0.4136, 0.5642, 0.7219], ["C", "2i", 0.4265, 0.7096, 0.6826], ["C", "2i", 0.4343, 0.1168, 0.1861], ["H", "2i", 0.0861, 0.238, 0.7687], ["H", "2i", 0.1008, 0.5144, 0.2673], ["H", "2i", 0.1284, 0.8157, 0.165], ["H", "2i", 0.123, 0.3844, 0.9327], ["H", "2i", 0.1511, 0.2063, 0.9456], ["H", "2i", 0.1805, 0.9315, 0.9255], ["H", "2i", 0.1931, 0.1626, 0.5396], ["H", "2i", 0.3005, 0.7067, 0.0042], ["H", "2i", 0.4075, 0.9289, 0.5782], ["H", "2i", 0.4387, 0.6815, 0.1607], ["H", "2i", 0.4979, 0.5772, 0.8492], ["O", "2i", 0.0421, 0.0824, 0.3404], ["O", "2i", 0.0808, 0.8004, 0.843], ["O", "2i", 0.2828, 0.2641, 0.6448], ["O", "2i", 0.2991, 0.6191, 0.0519], ["O", "2i", 0.3112, 0.8269, 0.4726], ["O", "2i", 0.3126, 0.1032, 0.0399], ["O", "2i", 0.4391, 0.9893, 0.224], ["N", "2i", 0.0574, 0.2549, 0.8709]], "relaxed_in": "r²SCAN+rVV10", "starting_structure": "a measured one from the Crystallography Open Database"}, "values": {"electron_frohlich_coupling": 6.03, "electron_polaron_binding_meV": null, "electron_polaron_mass_m_e": null, "hole_frohlich_coupling": 7.07, "hole_polaron_binding_meV": null, "hole_polaron_mass_m_e": null, "mean_longitudinal_polar_phonon_meV": 64}, "ground_state": {"method": "r²SCAN+rVV10", "program": "dft", "energy_above_hull_meV_per_atom": 108, "magnetic_order": "none"}, "notes_on_the_results": {"notes": ["ε∞ is 2.82 and ε₀ is 5.80, and 1/ε∞ − 1/ε₀, as a mean over directions, is 0.185. The longitudinal polar modes that screen most lie between 17 and 261 meV. One mean stands for them only roughly.", "Electrons, at the zone-boundary point k = (0, 0.5, −0.5): the conductivity mass is 3.1, and α uses ⟨√m⟩² = 3.7. Summed over the polar modes, α is 6.03, and with a mean phonon of 61 meV the length √(ħ/2mω) is 4.1 Å. The polaron is bound by 415 meV, and its mass is 37. With the band's anisotropy, the coupling is taken to add to the polaron's mass as α = 6.76 would in a round band. By direction and band, the masses run from about 1.6 to 11 or more, so one mass stands for them only roughly. The polaron's binding and mass count as no value, since so strongly coupled a carrier may well trap itself and hop, which a large polaron's model doesn't describe.", "Holes, at the zone-boundary point k = (0, 0.5, −0.5): the conductivity mass is 4.1, and α uses ⟨√m⟩² = 6.2. Summed over the polar modes, α is 7.07, and with a mean phonon of 71 meV the length √(ħ/2mω) is 3.0 Å. The polaron is bound by 582 meV, and its mass is 330. With the band's anisotropy, the coupling is taken to add to the polaron's mass as α = 9.44 would in a round band. By direction and band, the masses run from about 2.3 to 85 or more, so one mass stands for them only roughly. The polaron's binding and mass count as no value, since so strongly coupled a carrier may well trap itself and hop, which a large polaron's model doesn't describe."]}, "run_times": {"this_property": ["r²SCAN+rVV10 finite-difference Γ-point phonons with their ground state (54 atoms, 36 k-points): 30 min on 16 vCPUs (Intel Xeon).", "r²SCAN DFPT permittivity and Born charges with their ground state (54 atoms, 36 k-points, further k-points of its own for the field's response): 68 s on 16 vCPUs (Intel Xeon).", "r²SCAN+rVV10 single point with band energies (54 atoms, 24 k-points, bands at 189 k-points): 25 s on 16 vCPUs (Intel Xeon).", "Together these used 8.4 vCPU-hours."]}}